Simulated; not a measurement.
{"formula": "FeRh2", "space_group": "P-3m1", "property": "electric field gradients and quadrupole couplings", "method": {"name": "r²SCAN", "program": "dft", "known_error": "In our tests on 74 crystals, none a known magnet or with a U, 83 quadrupole couplings lay typically 10% from the measured ones, but small ones can be far off, and in four salts with nearly degenerate d orbitals Fe's Mössbauer splittings were mostly 1.6 to 3 times too large."}, "notes": ["The gradients are for atoms at rest. Vzz is the tensor's principal value of largest size.", "The gradients are those of the magnetic state, whose order, uneven filling of the orbitals or slight distortion can give a site a gradient or an asymmetry that the structure's symmetry forbids. Where it makes a site's atoms differ, the largest is given.", "The remaining notes are on the crystal's structure and ground state.", "r²SCAN puts the magnetic metals Cr, Fe and Co too low in energy beside many of their compounds, so one that has been made can seem unstable, most of all where that element is among its competing phases.", "r²SCAN can give a metal moments that are too large, or that the real one lacks, and can choose the wrong order."], "caution": "Some of these results are doubtful; see the notes after them.", "structure": {"cell": {"a": 2.697, "c": 6.4}, "sites": [["Fe", "1a", 0, 0, 0], ["Rh", "2d", "1/3", "2/3", 0.3199]], "relaxed_in": "r²SCAN", "starting_structure": "a calculated one from the Alexandria database"}, "values": {"sites": {"Fe": {"Vzz_1e21_V_per_m2": -2.52, "asymmetry": 0.0, "Vzz_axis": "along c"}, "Rh": {"Vzz_1e21_V_per_m2": -3.08, "asymmetry": 0.0}}}, "ground_state": {"method": "r²SCAN", "program": "dft", "energy_above_hull_meV_per_atom": 108, "magnetic_order": "antiferromagnetic"}, "notes_on_the_results": {"notes": ["By Löwdin's projections, Fe's d orbitals hold 6.51 electrons, and dxy + dx²−y² − (dxz + dyz)/2 − dz² is +0.03, with z along the axis of Vzz. These counts move charge from anions to cations, so they compare only between sites with like neighbours, and to about 0.03 electron. A positive imbalance makes Vzz more positive, but uneven p orbitals, which aren't counted, often outweigh it.", "At Rh, a coarser mesh of k-points may change the gradient by up to a quarter, or by 0.04 × 10²¹ V/m² where it is small.", "The remaining notes are on the crystal's structure and ground state.", "Another structure of this formula, one from Alexandria in space group Cmmm, lies 48 meV per atom below the crystal."]}, "run_times": {"this_property": ["r²SCAN single point with electric field gradients, 2 runs (6 atoms, spin-polarised): 27 s (2,304 k-points) and 37 s (6,300 k-points) on 16 vCPUs (Intel Xeon).", "r²SCAN single point (6 atoms, 1,296 k-points, spin-polarised): 55 s on 4 vCPUs (Intel Xeon).", "Together these used 21 vCPU-minutes."]}}